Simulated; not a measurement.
{"formula": "BiCuF6", "space_group": "R-3", "property": "infrared spectrum", "method": {"name": "r²SCAN, from the harmonic vibrations at Γ and the Born charges, with those charges from Berry phases, and with the electronic permittivity in HSE06", "program": "dft", "known_error": "In our tests of r²SCAN on 200 measured infrared and Raman lines of 41 crystals, half of the frequencies were within 1.6% and nine in ten within 7%, soft ones worst, but no intensity was compared with a measurement; none of those tests was on a magnet."}, "notes": ["In our tests HSE06's electronic permittivity was 5% below the measured one in MnO, and 7 to 25% below PBEsol+U's in four oxides.", "By symmetry, the optical modes are 3Ag + 3Eg, seen in Raman spectra alone; and 4Au + 4Eu, seen in infrared spectra alone.", "Only a few kinds of bond are examined in naming a mode's motion, so it may also stretch others.", "The magnetic order has less symmetry than the atoms, and the modes are averaged over its domains, so any splitting that it causes is left out.", "The lines are at their harmonic, transverse frequencies. Stability away from Γ wasn't calculated. Intensities are areas, averaged over directions and for a mole of the formula as it's written. A relative one has the largest as 100, and is null where symmetry forbids the line. Brackets give the direction of the field that is absorbed. Only the main shares of the kinetic energy are given.", "The values leave out spin–orbit coupling.", "The remaining notes are on the crystal's structure and ground state.", "r²SCAN can choose the wrong magnetic order, or give one to a crystal that really has none."], "caution": "The crystal's structure or ground state is in some doubt; see the notes after the results.", "structure": {"cell": {"a": 5.244, "c": 14.45}, "sites": [["Bi", "3a", 0, 0, 0], ["Cu", "3b", 0, 0, 0.5], ["F", "18f", 0.0365, 0.3773, 0.2432]], "relaxed_in": "r²SCAN", "starting_structure": "a calculated one, made by putting other elements into a structure from the Materials Project or the Crystallography Open Database and relaxing it with the learned potential PET-OMat"}, "values": {"infrared_active_lines": 8, "strongest_line_cm-1": 422, "its_intensity_km_per_mol": 1805, "total_intensity_km_per_mol": 3963, "highest_polar_longitudinal_frequency_cm-1": 565, "lines": [{"frequency_cm-1": 119, "symmetry": "Au (∥ c)", "relative_intensity": 5, "raman_active": false, "kinetic_energy": "F 62%, Bi 31%"}, {"frequency_cm-1": 120, "symmetry": "Eg", "relative_intensity": null, "raman_active": true, "kinetic_energy": "F 100%", "motion": "turns CuF₆ groups"}, {"frequency_cm-1": 124, "symmetry": "Eu (⊥ c)", "relative_intensity": 12, "raman_active": false, "kinetic_energy": "F 57%, Bi 32%"}, {"frequency_cm-1": 176, "symmetry": "Eu (⊥ c)", "relative_intensity": 6, "raman_active": false, "kinetic_energy": "F 80%", "motion": "bends CuF₆ groups"}, {"frequency_cm-1": 196, "symmetry": "Ag", "relative_intensity": null, "raman_active": true, "kinetic_energy": "F 100%", "motion": "turns CuF₆ groups"}, {"frequency_cm-1": 223, "symmetry": "Au (∥ c)", "relative_intensity": 12, "raman_active": false, "kinetic_energy": "F 90%", "motion": "bends CuF₆ groups"}, {"frequency_cm-1": 250, "symmetry": "Ag", "relative_intensity": null, "raman_active": true, "kinetic_energy": "F 100%", "motion": "bends CuF₆ groups"}, {"frequency_cm-1": 265, "symmetry": "Au (∥ c)", "relative_intensity": 8, "raman_active": false, "kinetic_energy": "F 58%, Cu 33%", "motion": "bends CuF₆ groups"}, {"frequency_cm-1": 273, "symmetry": "Eg", "relative_intensity": null, "raman_active": true, "kinetic_energy": "F 100%", "motion": "bends CuF₆ groups"}, {"frequency_cm-1": 286, "symmetry": "Eu (⊥ c)", "relative_intensity": 20, "raman_active": false, "kinetic_energy": "F 73%, Cu 22%", "motion": "bends CuF₆ groups"}, {"frequency_cm-1": 422, "symmetry": "Eu (⊥ c)", "relative_intensity": 100, "raman_active": false, "kinetic_energy": "F 61%, Cu 39%", "motion": "stretches Cu–F antisymmetrically"}, {"frequency_cm-1": 424, "symmetry": "Eg", "relative_intensity": null, "raman_active": true, "kinetic_energy": "F 100%", "motion": "stretches Cu–F antisymmetrically"}, {"frequency_cm-1": 432, "symmetry": "Au (∥ c)", "relative_intensity": 56, "raman_active": false, "kinetic_energy": "F 61%, Cu 39%", "motion": "stretches Cu–F antisymmetrically"}, {"frequency_cm-1": 488, "symmetry": "Ag", "relative_intensity": null, "raman_active": true, "kinetic_energy": "F 100%", "motion": "stretches Cu–F symmetrically"}]}, "ground_state": {"method": "r²SCAN", "program": "dft", "energy_above_hull_meV_per_atom": 31, "magnetic_order": "antiferromagnetic"}, "notes_on_the_results": {"notes": ["The Born charges, as means over directions and each element's atoms, are 4.96 for Bi, 3.14 for Cu and −1.35 for F. A line's dipole needn't follow from the mean Born charges, since their principal values run from −3.10 to −0.43 for F.", "The remaining notes are on the crystal's structure and ground state.", "In its magnetic order, a distortion strains the crystal by up to 0.3%, which is averaged out in the structure that is given.", "Without a U, the gap in r²SCAN of a compound with moments on an open d shell can be several times too narrow."]}, "run_times": {"this_property": ["r²SCAN finite-difference Γ-point phonons with their ground state (16 atoms, 108 k-points, spin-polarised): 4.5 min on 16 vCPUs (AMD EPYC).", "r²SCAN single point with Berry-phase polarisation, 25 runs (16 atoms, 196 k-points, spin-polarised): 14 to 42 s each on 16 vCPUs (AMD EPYC), summing to 14 min.", "HSE06 single point (16 atoms, 48 k-points, spin-polarised): 49 s on 16 vCPUs (AMD EPYC).", "HSE06 DFPT permittivity and Born charges with their ground state (16 atoms, 48 k-points, further k-points of its own for the field's response, spin-polarised): 6.3 min on 32 vCPUs (AMD EPYC).", "Together these used 8.4 vCPU-hours."]}}